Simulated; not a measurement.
{"formula": "Zr", "space_group": "P6_3/mmc", "property": "the elastic constants, and the bulk, shear and Young's moduli", "method": {"name": "small strains, starting from the crystal as relaxed in revPBE+D3", "program": "our DFT code", "run_in": "revPBE+D3", "as_run": ["Our DFT code strained the relaxed crystal, in revPBE+D3."], "in_general": "The cell is strained slightly along each independent direction, its atoms are relaxed, and the elastic constants are read from the stresses, in the ground state's own method and magnetic order. The moduli are Hill's means for a dense polycrystal at 0 K. They say how a perfect crystal gives at first, and nothing of when it yields or breaks. Our DFT code, VASP or ABINIT gives the forces and stresses, and our own scripts fit the constants to them. Outside our DFT code they also relax the atoms, and they correct VASP's stress for its cutoff."}, "notes": ["Our DFT code strained the relaxed crystal, in revPBE+D3."], "structure": {"cell": {"a": 3.165, "c": 5.09}, "sites": [["Zr", "2c", "1/3", "2/3", 0.25]], "relaxed_in": "revPBE+D3", "starting_structure": "a measured one from the Crystallography Open Database"}, "values": {"bulk_modulus_in_GPa": 100, "shear_modulus_in_GPa": 35, "Young's_modulus_in_GPa": 95}, "notes_on_the_results": {"notes": ["Elastic constants in GPa (atoms relaxed under strains of about 2%, x along a and y in the plane of a and b): C₁₁ = 155, C₁₂ = 65.9, C₁₃ = 69.9, C₃₃ = 179, C₄₄ = 23.7.", "A polycrystal, by Hill's mean: bulk modulus 99.8 GPa, shear modulus 35.4 GPa, Young's modulus 95.0 GPa, Poisson's ratio 0.34."]}, "run_times": {"this_calculation": ["Our DFT code, revPBE+D3 relaxation in a fixed cell for the elastic constants, 2 runs (2 atoms, 10,816 k-points, 1 step): 6 to 8 s each on 4 vCPUs (AMD EPYC).", "Our DFT code, revPBE+D3 relaxation in a fixed cell for the elastic constants, 2 runs (2 atoms, 10,816 k-points, 4 steps): 14 to 40 s each on 16 vCPUs (AMD EPYC).", "Together these used 15 vCPU-minutes."]}}